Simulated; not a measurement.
{"formula": "Ge7Si25", "space_group": "P1", "property": "point defect", "of": {"defect": "As on Ge's site", "site": ["Ge", "1a", 0.9951, 0.9949, 0.2534]}, "method": {"name": "r²SCAN supercell at one k-point, searched from several starting structures in PBEsol, corrected for its size, and set against HSE06's band edges", "program": "VASP 6.6.1, with our DFT code for the band edges and the permittivity, and pydefect 0.10.1 for the correction", "known_error": "Twenty donors' levels were 0.15 eV from measured ones on average, but the seven deeper than 0.1 eV were 0.4 off and the worst 1.4; formation energies were 0.5 eV off for Schottky and Frenkel pairs, nearly all in halides, and a like calculation of neutral oxygen vacancies was 0.8 eV off."}, "notes": ["Only the nearest neighbours are listed, so longer bonds may be left out."], "caution": "Some of these results are doubtful; see the notes after them.", "values": {"host_band_gap_eV": 1.06, "stable_charges": [1, 0], "transition_levels": [{"charges": "+1/0", "above_valence_band_eV": 1.04, "below_conduction_band_eV": 0.03, "kind": "shallow donor"}], "formation_energy_with_fermi_level_at_valence_band_top_eV": {"+1": -0.13, "0": 0.9}, "formation_energy_with_fermi_level_in_mid_gap_eV": 0.4, "growth_for_these_energies": {"favours_the_defect": "most", "chemical_potentials_from_elements_at_0_K_eV": {"As": -0.25, "Ge": 0.0}, "in_equilibrium_with": ["the phases into which the crystal would decompose, in its place", "elemental Si", "solid SiAs (structure by analogy)"]}}, "structure": {"cell": {"a": 6.721, "b": 6.722, "c": 15.523, "alpha": 90, "beta": 90, "gamma": 70.53}, "sites": [["Ge", "1a", 0, 0, 0], ["Ge", "1a", 0.0003, 0.5004, 0.1248], ["Ge", "1a", 0.3725, 0.873, 0.7513], ["Ge", "1a", 0.3789, 0.8723, 0.2521], ["Ge", "1a", 0.8712, 0.3775, 0.2544], ["Ge", "1a", 0.8729, 0.3722, 0.751], ["Ge", "1a", 0.9951, 0.9949, 0.2534], ["Si", "1a", -0.0001, 0.4999, 0.3804], ["Si", "1a", -0.0005, 0.4994, 0.625], ["Si", "1a", -0.0003, 0.4998, 0.8767], ["Si", "1a", 0.3733, 0.3736, 0.3782], ["Si", "1a", 0.373, 0.3732, 0.6259], ["Si", "1a", 0.3732, 0.3735, 0.8771], ["Si", "1a", 0.3729, 0.8734, 0.5022], ["Si", "1a", 0.3786, 0.8727, 0.0012], ["Si", "1a", 0.3792, 0.3729, 0.1258], ["Si", "1a", 0.4953, 0.4953, 0.2525], ["Si", "1a", 0.4949, 0.4948, 0.7514], ["Si", "1a", 0.5003, 0.0002, 0.1249], ["Si", "1a", 0.4998, -0.0002, 0.3795], ["Si", "1a", 0.4995, -0.0004, 0.625], ["Si", "1a", 0.4999, -0.0003, 0.8775], ["Si", "1a", 0.5, 0.4998, 0.0009], ["Si", "1a", 0.4995, 0.4995, 0.5021], ["Si", "1a", 0.8705, 0.8768, 0.1257], ["Si", "1a", 0.8716, 0.3773, 0.9991], ["Si", "1a", 0.8722, 0.8719, 0.3808], ["Si", "1a", 0.8722, 0.8718, 0.8747], ["Si", "1a", 0.8733, 0.3726, 0.5026], ["Si", "1a", 0.8728, 0.8726, 0.6259], ["Si", "1a", 0.9948, 0.9947, 0.7506], ["Si", "1a", 0.9995, 0.9994, 0.503]], "relaxed_in": "r²SCAN", "starting_structure": "a calculated one from the Open Quantum Materials Database"}, "ground_state": {"method": "r²SCAN", "program": "our DFT code", "energy_above_hull_meV_per_atom": 6, "magnetic_order": "none"}, "notes_on_the_results": {"notes": ["Charges from +1 to −1 were calculated, in a supercell of 96 atoms whose images lie 11.0 Å apart. There, at one mean-value k-point, away from Γ, VASP relaxed ten defect structures with PBEsol, and then, with r²SCAN, the best at each charge that the defect held. A relaxation stops, often at its first step in the second functional, once it is predicted to gain under 4 meV more in the first or 8 meV in the second, and that gain is counted. One that runs out of steps may have up to 50 meV left. The size correction (after Kumagai and Oba) uses a static permittivity of 12.3. Of three sites it is on the one that is lowest at a charge of +1, by 0.02 and 0.02 eV in PBEsol. Its other charges were started only there, and on another site its levels may differ. Of the seven sites that Ge has, only three were calculated.", "Aligned by the mean electrostatic potential, HSE06's valence-band top lies 0.23 eV below r²SCAN's, and its conduction-band bottom 0.11 eV above r²SCAN's, whose gap is 0.72 eV with the supercell's settings. Unless it is said below, a deep level stays put while those edges move, so its depth changes by that edge's shift.", "The level (+1/0) is shallow: no deeper state of its electron was found by a search that began in PBEsol, and a hydrogen-like model with a calculated band mass of 0.3 free-electron masses binds it by roughly 0.027 eV.", "At a charge of +1, it has 2 Si at 2.41 Å and 2 Ge at 2.47 Å, where Ge had 2 Si at 2.39 Å and 2 Ge at 2.43 Å.", "These energies put the crystal 6 meV per atom above its competing phases of other formulas, which is within the functional's error, so it is taken as level with them, which narrows the chemical potentials' range or fixes them.", "At a charge of −1 the extra electrons spread widely from each of the search's usual starting structures that settled in PBEsol, whose conduction band lies too low. So four distorted starting structures were relaxed again at a k-point where that band lies 0.25 eV higher. The lowest structure that kept those electrons localised gave no such state back at the usual k-point, with its atoms held. A DX centre isn't ruled out.", "With the Fermi level less than 0.13 eV above the valence-band top its energy is below zero, so it would form until it had pushed the Fermi level back.", "The remaining notes are on the crystal's structure and ground state.", "At its size, the gap in r²SCAN is typically 20 to 40% too narrow, by our tests, and can be under half the real one."]}, "run_times": {"this_property": ["Our DFT code, r²SCAN single point (32 atoms, 18 k-points): 12 s on 16 vCPUs (AMD EPYC).", "Our DFT code, HSE06 single point with band energies (32 atoms, 18 k-points, bands at 4 k-points): 5.1 min on 32 vCPUs (AMD EPYC).", "Our DFT code, r²SCAN single point with band energies (32 atoms, 40 k-points, bands at 4 k-points): 24 s on 16 vCPUs (AMD EPYC).", "Our DFT code, r²SCAN DFPT Γ-point phonons, permittivity and Born charges with their ground state (32 atoms, 32 k-points, 147-point k-mesh for the density and further k-points of its own for the field's response): 22 min on 16 vCPUs (AMD EPYC).", "pydefect, finite-size charge corrections, 10 runs: 1 to 4 s each on 4 vCPUs (AMD EPYC), summing to 25 s.", "Its runs, timed or not, include those on the perfect crystal, and any on an element, but not those behind its hull of competing phases."]}}